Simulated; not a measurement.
{"property": "hyperfine couplings of a paramagnetic defect, as ESR and ENDOR would see them", "host": "wurtzite ZnO", "formula": "ZnO", "defect": "Ga on a site of Zn next to a vacancy of Zn", "symbol": "Ga_Zn–v_Zn", "charge": 1, "spin_S": "1", "method": "Every coupling is calculated by DFT, and not measured, in the plane-wave PAW program VASP 6.6.1 (a patched build), with the tensors as in Szász, Hornos, Marsman and Gali (Phys. Rev. B 88, 075202). Each is under its method's name: the screened hybrid HSE06; DD-PBE0, an unscreened hybrid with a share of 1/ε∞ = 0.229 of exact exchange (with ε∞ from r²SCAN in our DFT code); the meta-GGA r²SCAN; or the GGA PBEsol. With less exact exchange a trapped carrier tends to spread further. The cell has 140 sites, on r²SCAN's lattice from our DFT code, with the Γ point alone, a cutoff of 405 eV and the PAW files Ga_d_GW, O and Zn_GW. The starting structure and the spin came from an earlier search over sites, shapes and spins, in r²SCAN and HSE06 in our DFT code. HSE06 relaxed it at that spin, aiming at forces under 0.05 eV/Å. Each method was then made self-consistent at that one structure and spin, from HSE06's orbitals. To show the one k-point's error, which is probably smaller in the hybrids, PBEsol was also run on a 2×2×2 Monkhorst–Pack mesh. The contact term includes VASP's perturbative term for the core's polarisation at O, which VASP finds with a GGA's potential in every method. It leaves out the frozen core's polarisation at Ga and Zn. No zero-field splitting is given, since this method can't give one for spins on heavier atoms or on separate anions. The calculation is scalar-relativistic, with no spin–orbit coupling, and so has no g shift and no orbital term. It has no vibrations either. Nuclear spins, moments and abundances are from EasySpin's table, after Stone (IAEA INDC(NDS)-0658 and 0650). For Zn the quadrupole moment is from Stone's later table (INDC(NDS)-0833).", "lab_check": "For nuclei other than transition-metal guests' own, the method passed its check against 73 measured couplings of 45 centres: HSE06's median error in a coupling's size was 7%, with 65 within 30%. DD-PBE0's was 7%, r²SCAN's 10% and PBEsol's 19%. HSE06's median error in 16 measured quadrupole couplings' sizes was 8%, and 58 of 71 centres had the point group of their source's model. Signs weren't checked, and many of the measured values were read from abstracts or from others' tables. Another 8 measured centres have no finished calculation.", "known_error": "In tests in HSE06 on a few centres, the largest coupling of the atom with the most spin changed by up to 7% in a cell twice as large (5 centres, in SiC, AlN, Si₃N₄ and HfO₂), by up to 3% with a higher cutoff and finer grids (9 centres), and by under 1% when relaxed further (10). In the first two of those tests, weaker couplings changed by up to 11% and 6%. All of those were at the Γ point. For five more centres in smaller cells of InGaZnO₄, In₂O₃ and ZnO, three of them at a mean-value point, the higher cutoff and finer grids changed none by over 4%. In narrower gaps the spin reaches further, and the errors are larger: for Se⁺ in Si, in PBEsol, 512 sites on a mesh changed the nearest Si's coupling by about 20%, and a weaker one by over a factor of two. Each PAW file was tested on a few small radicals or free ions, against all-electron X2C in PySCF in the same functional, with the coupling's operator by our own code. Each isotope below has VASP's error in a for the worst test with s-like spin, and for the worst with pure p or d spin, whose a comes from polarisation alone, where there was such a test. Those errors are percentages of the all-electron HSE06 value, and a positive one lies on the side away from zero. With p or d spin, much of r²SCAN's and PBEsol's difference from HSE06 in a is this error in the core's treatment, so b and the atoms' spins compare the functionals more fairly. The field gradients weren't tested in that way. Quadrupole couplings of B, Zn, Ga, Ge and In may be somewhat off. Searching 61 defects again, with three times the random moves, found a lower state at 7 of their 183 stable charges (4%).", "definitions": "Couplings are for H = S·A·I, with the state's whole spin S, and include the sign of the isotope's magnetic moment. The isotropic part a is the contact term. The axial part b is half of the dipolar principal value of largest size, so an axial tensor has a + 2b along its axis and a − b across it. At g = 2, 28.0 MHz splits a line by 1 mT. Vzz is the electric field gradient's principal value of largest size, and η is |Vxx − Vyy|/|Vzz|. In the methods other than HSE06, b and Vzz are from the principal values whose axes lie nearest to HSE06's. An atom's spin is the net spin, in electrons, of all the space that is nearer to it than to any other atom, so a vacancy's is shared among its neighbours. The parts by angular momentum are those within its PAW sphere, which misses much of a diffuse orbital and can take in some of a neighbour's. Places are in Å from the defect's middle. They and the axes are in the Cartesian frame of the primitive cell below. A small v is a vacancy.", "structure_in_HSE06": {"in_words": "One Ga lies on a 4-fold site of Zn, with 4 O at 1.81 to 1.90 Å. A 4-fold site of Zn is empty, 3.17 Å from the Ga.", "atoms_as_element_x_y_z_spin": ["Ga 0.00 -0.92 1.29 0.00", "O 0.00 0.84 0.89 0.01", "O -1.53 -1.83 0.73 0.00", "O 1.53 -1.83 0.73 0.00", "O 0.00 -0.99 3.19 0.00", "O 0.00 -0.98 -1.94 0.04", "O 1.84 1.98 -2.02 0.86", "O -1.84 1.98 -2.02 0.86"]}, "spin_on_all_atoms_by_element": {"HSE06": {"Ga": 0.0, "O": 1.96, "Zn": 0.04}, "DD-PBE0": {"Ga": 0.0, "O": 1.96, "Zn": 0.04}, "r²SCAN": {"Ga": 0.0, "O": 1.83, "Zn": 0.17}, "PBEsol": {"Ga": 0.0, "O": 1.73, "Zn": 0.27}, "PBEsol on the mesh": {"Ga": 0.0, "O": 1.74, "Zn": 0.26}}, "isotopes": {"⁶⁹Ga": {"I": "3/2", "γ/2π_MHz/T": 10.248, "Q_barn": 0.171, "natural_abundance_percent": 60.108, "tests_on_radicals": {"with s-like spin": {"all_electron_a_in_HSE06_MHz": 1783, "VASP's_error_percent": {"HSE06": -1, "r²SCAN": -3, "PBEsol": 0}}, "with pure p spin": {"all_electron_a_in_HSE06_MHz": -310, "VASP's_error_percent": {"HSE06": 22, "r²SCAN": 31, "PBEsol": 5}}, "VASP's_error_in_b_in_HSE06_percent": -2}}, "¹⁷O": {"I": "5/2", "γ/2π_MHz/T": -5.774, "Q_barn": -0.0256, "natural_abundance_percent": 0.038, "tests_on_radicals": {"with s-like spin": {"all_electron_a_in_HSE06_MHz": -275, "VASP's_error_percent": {"HSE06": 3, "r²SCAN": 15, "PBEsol": 6}}, "with pure p spin": {"all_electron_a_in_HSE06_MHz": -58.8, "VASP's_error_percent": {"HSE06": 5, "r²SCAN": 69, "PBEsol": 19}}, "VASP's_error_in_b_in_HSE06_percent": 2}}, "⁶⁷Zn": {"I": "5/2", "γ/2π_MHz/T": 2.669, "Q_barn": 0.122, "natural_abundance_percent": 4.1, "tests_on_radicals": {"with s-like spin": {"all_electron_a_in_HSE06_MHz": 577, "VASP's_error_percent": {"HSE06": -2, "r²SCAN": -1, "PBEsol": 0}}, "VASP's_error_in_b_in_HSE06_percent": 3}}}, "about_the_shells": "No symmetry was imposed on the runs. The approximate point group has those of the crystal's operations that keep the nearby atoms within 0.07 Å (0.2 Å in a flexible network, if its bonds match), and the main spins and their couplings within 15%, in HSE06 or on a mesh if one was run. Spins and tensors are averaged over it, since the supercell and its k-point often have less symmetry than the defect. Where they split like nuclei by more than that, the group found is too low. A shell is the nuclei of one element that lie about as far from the defect's middle and whose principal values match within about 5% of the largest, by symmetry or by chance. Its values are their mean, and its place, neighbours and axis are those of one of them. Only the defect's own atoms, those with the most spin and the most strongly coupled are given, and none that lies nearly as close to the defect's image in the next cell. The values are for one frozen structure, whose spin can be gathered on fewer atoms than ESR finds. A real centre that hops or tunnels between like distortions shows their average, and one on another of the host's sites may differ.", "approximate_point_group": "Cs", "shells": [{"nucleus": "⁶⁹Ga", "count": 1, "role": "the defect's own", "place_Å": "0.00 -0.92 1.29", "from_the_nearest_atom_with_the_most_spin_Å": 4.77, "neighbours": "4 O at 1.81 to 1.90 Å", "spin_on_each_atom": {"HSE06": 0.0, "DD-PBE0": 0.0, "r²SCAN": 0.0, "PBEsol": 0.0, "PBEsol on the mesh": 0.0}, "isotropic_a_MHz": {"HSE06": -1.35, "DD-PBE0": -1.41, "r²SCAN": -2.92, "PBEsol": -2.56, "PBEsol on the mesh": -2.48}, "axial_b_MHz": {"HSE06": 0.14, "DD-PBE0": 0.14, "r²SCAN": 0.15, "PBEsol": 0.17, "PBEsol on the mesh": 0.13}, "principal_values_in_HSE06_MHz": [-1.52, -1.46, -1.06], "axis_of_b_in_HSE06": "0.00 0.79 -0.62", "quadrupole_coupling_eQVzz/h_MHz": {"HSE06": -20.3, "DD-PBE0": -20.3, "r²SCAN": -19.9, "PBEsol": -19.8, "PBEsol on the mesh": -19.7}, "η_in_HSE06": 0.52}, {"nucleus": "¹⁷O", "count": 2, "role": "the one with the most spin in HSE06", "place_Å": "1.84 1.98 -2.02", "neighbours": "3 Zn at 2.00 to 2.01 Å", "spin_on_each_atom": {"HSE06": 0.864, "DD-PBE0": 0.849, "r²SCAN": 0.581, "PBEsol": 0.427, "PBEsol on the mesh": 0.459}, "spin_in_its_sphere_in_HSE06": {"s": 0.013, "p": 0.685}, "isotropic_a_MHz": {"HSE06": -27.1, "DD-PBE0": -25.8, "r²SCAN": -35.6, "PBEsol": -8.81, "PBEsol on the mesh": -9.51}, "core's_part_of_a_in_HSE06_MHz": 54.5, "axial_b_MHz": {"HSE06": -63.1, "DD-PBE0": -62.3, "r²SCAN": -42.4, "PBEsol": -28.6, "PBEsol on the mesh": -31.3}, "principal_values_in_HSE06_MHz": [-153, 36.1, 35.9], "axis_of_b_in_HSE06": "0.80 0.50 -0.32", "quadrupole_coupling_eQVzz/h_MHz": {"HSE06": -13.4, "DD-PBE0": -13.1, "r²SCAN": -7.05, "PBEsol": -3.02, "PBEsol on the mesh": -3.72}, "η_in_HSE06": 0.01}, {"nucleus": "⁶⁷Zn", "count": 2, "place_Å": "1.61 3.81 -1.25", "from_the_nearest_atom_with_the_most_spin_Å": 2.0, "neighbours": "4 O at 1.94 to 2.00 Å", "spin_on_each_atom": {"HSE06": 0.006, "DD-PBE0": 0.007, "r²SCAN": 0.014, "PBEsol": 0.018, "PBEsol on the mesh": 0.018}, "spin_in_its_sphere_in_HSE06": {"s": -0.005, "p": -0.006, "d": 0.017}, "isotropic_a_MHz": {"HSE06": -9.9, "DD-PBE0": -9.99, "r²SCAN": -10.6, "PBEsol": -7.9, "PBEsol on the mesh": -8.0}, "axial_b_MHz": {"HSE06": -0.97, "DD-PBE0": -1.02, "r²SCAN": -1.25, "PBEsol": -1.15, "PBEsol on the mesh": -1.16}, "principal_values_in_HSE06_MHz": [-11.8, -9.18, -8.68], "axis_of_b_in_HSE06": "0.48 -0.29 0.83", "quadrupole_coupling_eQVzz/h_MHz": {"HSE06": 14.1, "DD-PBE0": 14.1, "r²SCAN": 11.2, "PBEsol": 9.64, "PBEsol on the mesh": 9.86}, "η_in_HSE06": 0.26}, {"nucleus": "⁶⁷Zn", "count": 2, "place_Å": "3.31 0.85 -1.26", "from_the_nearest_atom_with_the_most_spin_Å": 2.0, "neighbours": "4 O at 1.94 to 2.00 Å", "spin_on_each_atom": {"HSE06": 0.005, "DD-PBE0": 0.006, "r²SCAN": 0.012, "PBEsol": 0.016, "PBEsol on the mesh": 0.016}, "spin_in_its_sphere_in_HSE06": {"s": -0.005, "p": -0.006, "d": 0.016}, "isotropic_a_MHz": {"HSE06": -9.24, "DD-PBE0": -9.28, "r²SCAN": -9.99, "PBEsol": -7.86, "PBEsol on the mesh": -7.77}, "axial_b_MHz": {"HSE06": -0.86, "DD-PBE0": -0.9, "r²SCAN": -1.04, "PBEsol": -1.0, "PBEsol on the mesh": -0.98}, "principal_values_in_HSE06_MHz": [-11.0, -8.74, -8.02], "axis_of_b_in_HSE06": "0.02 0.52 0.86", "quadrupole_coupling_eQVzz/h_MHz": {"HSE06": 13.9, "DD-PBE0": 13.9, "r²SCAN": 11.0, "PBEsol": 9.6, "PBEsol on the mesh": 9.75}, "η_in_HSE06": 0.35}, {"nucleus": "¹⁷O", "count": 1, "place_Å": "0.00 -0.98 -1.94", "from_the_nearest_atom_with_the_most_spin_Å": 3.49, "neighbours": "3 Zn at 1.89 to 1.91 Å", "spin_on_each_atom": {"HSE06": 0.039, "DD-PBE0": 0.045, "r²SCAN": 0.124, "PBEsol": 0.119, "PBEsol on the mesh": 0.136}, "spin_in_its_sphere_in_HSE06": {"s": 0.001, "p": 0.036}, "isotropic_a_MHz": {"HSE06": -3.93, "DD-PBE0": -4.18, "r²SCAN": -9.41, "PBEsol": -4.0, "PBEsol on the mesh": -4.9}, "core's_part_of_a_in_HSE06_MHz": 2.94, "axial_b_MHz": {"HSE06": -3.14, "DD-PBE0": -3.61, "r²SCAN": -9.21, "PBEsol": -8.22, "PBEsol on the mesh": -9.45}, "principal_values_in_HSE06_MHz": [-10.2, -1.19, -0.39], "axis_of_b_in_HSE06": "0.00 0.99 0.11", "quadrupole_coupling_eQVzz/h_MHz": {"HSE06": 2.84, "DD-PBE0": 2.74, "r²SCAN": 1.51, "PBEsol": 1.75, "PBEsol on the mesh": 1.52}, "η_in_HSE06": 0.01}, {"nucleus": "⁶⁷Zn", "count": 2, "place_Å": "-1.61 1.84 -4.01", "from_the_nearest_atom_with_the_most_spin_Å": 2.01, "neighbours": "4 O at 1.93 to 2.01 Å", "spin_on_each_atom": {"HSE06": 0.007, "DD-PBE0": 0.008, "r²SCAN": 0.016, "PBEsol": 0.019, "PBEsol on the mesh": 0.021}, "spin_in_its_sphere_in_HSE06": {"s": -0.004, "p": -0.006, "d": 0.018}, "isotropic_a_MHz": {"HSE06": -8.89, "DD-PBE0": -8.97, "r²SCAN": -9.9, "PBEsol": -7.44, "PBEsol on the mesh": -7.87}, "axial_b_MHz": {"HSE06": 1.07, "DD-PBE0": 1.12, "r²SCAN": 1.3, "PBEsol": 1.1, "PBEsol on the mesh": 1.27}, "principal_values_in_HSE06_MHz": [-10.2, -9.75, -6.75], "axis_of_b_in_HSE06": "-0.62 0.35 0.70", "quadrupole_coupling_eQVzz/h_MHz": {"HSE06": 14.4, "DD-PBE0": 14.2, "r²SCAN": 9.24, "PBEsol": 7.15, "PBEsol on the mesh": 7.54}, "η_in_HSE06": 0.08}, {"nucleus": "¹⁷O", "count": 2, "place_Å": "3.24 4.65 -1.92", "from_the_nearest_atom_with_the_most_spin_Å": 3.02, "neighbours": "4 Zn at 1.95 to 1.99 Å", "spin_on_each_atom": {"HSE06": 0.033, "DD-PBE0": 0.035, "r²SCAN": 0.048, "PBEsol": 0.047, "PBEsol on the mesh": 0.048}, "spin_in_its_sphere_in_HSE06": {"s": 0.001, "p": 0.031}, "isotropic_a_MHz": {"HSE06": -2.27, "DD-PBE0": -2.12, "r²SCAN": -2.94, "PBEsol": -0.92, "PBEsol on the mesh": -1.18}, "core's_part_of_a_in_HSE06_MHz": 2.59, "axial_b_MHz": {"HSE06": -3.12, "DD-PBE0": -3.28, "r²SCAN": -4.2, "PBEsol": -3.68, "PBEsol on the mesh": -3.74}, "principal_values_in_HSE06_MHz": [-8.51, 0.87, 0.84], "axis_of_b_in_HSE06": "0.61 0.79 -0.05", "quadrupole_coupling_eQVzz/h_MHz": {"HSE06": -0.67, "DD-PBE0": -0.7, "r²SCAN": -0.74, "PBEsol": -0.56, "PBEsol on the mesh": -0.64}, "η_in_HSE06": 0.36}, {"nucleus": "¹⁷O", "count": 2, "place_Å": "-4.86 1.85 -1.92", "from_the_nearest_atom_with_the_most_spin_Å": 3.02, "neighbours": "4 Zn at 1.96 to 1.98 Å", "spin_on_each_atom": {"HSE06": 0.029, "DD-PBE0": 0.03, "r²SCAN": 0.041, "PBEsol": 0.042, "PBEsol on the mesh": 0.041}, "spin_in_its_sphere_in_HSE06": {"s": 0.001, "p": 0.027}, "isotropic_a_MHz": {"HSE06": -1.85, "DD-PBE0": -1.72, "r²SCAN": -2.15, "PBEsol": -0.4, "PBEsol on the mesh": -0.88}, "core's_part_of_a_in_HSE06_MHz": 2.24, "axial_b_MHz": {"HSE06": -2.72, "DD-PBE0": -2.84, "r²SCAN": -3.47, "PBEsol": -3.1, "PBEsol on the mesh": -3.18}, "principal_values_in_HSE06_MHz": [-7.29, 0.88, 0.84], "axis_of_b_in_HSE06": "0.99 -0.16 0.05", "quadrupole_coupling_eQVzz/h_MHz": {"HSE06": -0.56, "DD-PBE0": -0.58, "r²SCAN": -0.68, "PBEsol": -0.56, "PBEsol on the mesh": -0.57}, "η_in_HSE06": 0.27}], "agreement_between_methods": {"about": "Each is against HSE06. The overlap is 1 − Σ|s − s′|/Σ(|s| + |s′|) over all atoms, and is 1 where their spins are the same. The counts and the mean are over the shells above that have a principal value of 5 MHz or more in HSE06, and the mean is of the changes' sizes, in the principal value whose axis lies nearest to that of HSE06's largest. DD-PBE0 has nearly HSE06's share of exact exchange in this host, so their agreement is little test.", "DD-PBE0": {"overlap_of_the_atoms'_spins": 0.99, "shells_with_the_same_sign_of_a": "7 of 7", "same_strongest_shell": true, "mean_change_in_the_largest_principal_value_percent": 3}, "r²SCAN": {"overlap_of_the_atoms'_spins": 0.72, "shells_with_the_same_sign_of_a": "7 of 7", "same_strongest_shell": true, "mean_change_in_the_largest_principal_value_percent": 40}, "PBEsol": {"overlap_of_the_atoms'_spins": 0.57, "shells_with_the_same_sign_of_a": "7 of 7", "same_strongest_shell": true, "mean_change_in_the_largest_principal_value_percent": 31}}, "host_crystal": {"space_group": "P6_3mc", "primitive_cell_Å": ["3.2354 0.0000 0.0000", "-1.6177 2.8020 0.0000", "0.0000 0.0000 5.2115"], "supercell_matrix": [[2, 4, -1], [1, -3, -1], [-4, -3, -1]], "nearest_image_Å": 12.4}, "run_times": ["a rough start in PBEsol or PBEsol+U, an HSE06 relaxation, and the couplings in HSE06 and then in the three other methods, and in PBEsol on a mesh, in VASP (139 atoms): 4,277 s on 32 vCPUs (Intel Xeon)."]}